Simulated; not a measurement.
{"formula": "AgCd2InSe4", "space_group": "I-42m", "property": "point defect", "of": {"defect": "Li on Cd's site"}, "method": {"name": "HSE06 supercell at one k-point, with the atoms held where r²SCAN+rVV10 left them after a search in PBEsol, and corrected for its size", "program": "VASP 6.6.1, with our DFT code for the band gap and the permittivities, and pydefect 0.10.1 for the correction", "known_error": "Only two deep acceptors' levels were checked, which were 0.06 and 0.13 eV deeper than measured."}, "notes": ["Charges from +1 to −1 were calculated, in a supercell of 48 atoms whose images lie 11.4 Å apart. There, at one mean-value k-point, away from Γ, VASP relaxed eight defect structures with PBEsol, and then, with r²SCAN+rVV10, the best at each charge that the defect held. A relaxation stops, often at its first step in the second functional, once it is predicted to gain under 4 meV more in the first or 8 meV in the second, and that gain is counted. One that runs out of steps may have up to 50 meV left. The size correction (after Kumagai and Oba) uses a static permittivity of 10.4 to 10.6 by axis.", "Only the nearest neighbours are listed, so longer bonds may be left out.", "A shallow level's depth isn't the hybrid's own, since the model takes its mass and permittivity from the study in r²SCAN.", "The remaining notes are on the crystal's structure and ground state.", "r²SCAN+rVV10 puts Cu's and Ag's filled d levels too high, so such a compound's gap is typically 0.6 to 1.1 eV too narrow, and can close."], "caution": "Some of these results are doubtful; see the notes after them.", "structure": {"cell": {"a": 6.115, "c": 11.978}, "sites": [["Ag", "2a", 0, 0, 0], ["Cd", "4d", 0, 0.5, 0.25], ["In", "2b", 0, 0, 0.5], ["Se", "8i", 0.2468, 0.2468, 0.3769]], "relaxed_in": "r²SCAN+rVV10", "starting_structure": "a calculated one from the Alexandria database"}, "values": {"host_band_gap_eV": 1.19, "stable_charges": [0, -1], "transition_levels": [{"charges": "0/-1", "above_valence_band_eV": 0.07, "below_conduction_band_eV": 1.13, "kind": "shallow acceptor"}]}, "ground_state": {"method": "r²SCAN+rVV10", "program": "our DFT code", "energy_above_hull_meV_per_atom": 1, "magnetic_order": "none"}, "notes_on_the_results": {"notes": ["VASP then ran HSE06 on two of the defect's structures and on the perfect cell, with the atoms held. Those are the states that were stable in r²SCAN or might become so, and the hybrid hasn't tested any other charge. The valence-band top is the perfect cell's highest level, moved by r²SCAN's step from its k-point to the true top, and the gap of 1.2 eV is HSE06's by our DFT code.", "As the Fermi level rises through the gap, the defect's charge goes from 0 to −1. (0/−1) is shallow: no deeper state of its hole was found, and a hydrogen-like model with a calculated band mass of 0.52 free-electron masses binds it by roughly 0.065 eV. No positive state was found to be stable in the gap.", "Counting from the valence-band top, the study from r²SCAN+rVV10's energies, in the same gap, has (0/−1) shallow, about 0.065 eV from the valence-band top by a hydrogen-like model.", "At a charge of −1, it has 4 Se at 2.53 Å, where Cd had 4 Se at 2.64 Å.", "In HSE06 some of the charge is in a band at a charge of 0, so that state is left out.", "These further numbers aren't settled. A state at a charge of 0 isn't counted, since some of the charge is in a band. If it is counted, then by HSE06's own states, at 0 and −1, (0/−1) lies 0.08 eV above the valence-band top. The energy of so spread a hole depends on the cell. At its one k-point, the perfect crystal's highest filled level lies 0.19 eV below the valence-band top, and the hole gains up to 0.10 eV by exchange with itself."]}, "run_times": {"this_property": ["Our DFT code, r²SCAN single point, 2 runs (8 atoms): 6 s (75 k-points) and 12 s (200 k-points) on 4 vCPUs (Intel Xeon 6975P-C).", "Our DFT code, r²SCAN single point with band energies, 3 runs (8 atoms): from 8 s (75 k-points, bands at 4 k-points) to 14 s (5×5×5 k-mesh, bands at 70 k-points) on 4 vCPUs, summing to 31 s.", "Our DFT code, HSE06 single point (8 atoms, 75 k-points): 36 s on 16 vCPUs (AMD EPYC).", "Our DFT code, r²SCAN DFPT Γ-point phonons, permittivity and Born charges with their ground state (8 atoms, 200 k-points, further k-points of its own for the field's response): 4.3 min on 4 vCPUs (Intel Xeon 6975P-C).", "pydefect, finite-size charge corrections, 8 runs: 2 to 3 s each on 4 vCPUs, summing to 17 s.", "Its runs, timed or not, include those on the perfect crystal, and the semilocal search for the defect's structures."]}}